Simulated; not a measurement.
{"property": "XPS core-level shifts at a defect", "host": "α-Al₂O₃", "formula": "Al2O3", "space_group": "R-3c", "defect": "C on a site of O next to Hf on a site of Al", "symbol": "C_O–Hf_Al(-1)", "charge": -1, "series": ["Core-level shifts of C in α-Al₂O₃", "Core-level shifts of Hf in α-Al₂O₃", "Core-level shifts of the host's atoms around a guest on a site of O next to Hf on a site of Al in α-Al₂O₃"], "method": "Every value is calculated by DFT, and not measured, in the plane-wave PAW program VASP 6.6.1. The cell has 190 sites, on a lattice from r²SCAN in our DFT code, with one mean-value k-point, a cutoff of 410 eV and the PAW files Al_GW, C, Hf_sv_GW and O. The start is the lowest state of this charge in an earlier search of many sites, shapes and spins, in r²SCAN and HSE06. Its relaxation is in the meta-GGA r²SCAN, as a closed shell. That state's bonds, charges and core levels are used to choose at most three atoms, within 5.5 Å of the defect. On that structure, r²SCAN, the screened hybrid HSE06 and the GGA PBEsol give each one's binding energy as the difference of two total energies (ΔSCF), without and with a whole core hole. Its electron leaves the cell, the valence electrons relax, and the atoms and the other core electrons are held. The hole has no spin, and there is no spin–orbit coupling. Such an energy holds a constant of the PAW file, so only its shift is given, from a reference in the same supercell. Our own code aligns each cell with the perfect one by its far atoms' core levels, and takes out the potential of a charged defect's images, as Kumagai and Oba's point charges (Phys. Rev. B 89, 195205) in the crystal's calculated static permittivity. Bader charges are from critic2, with the smooth valence density summed in the whole density's basins, so they can differ from all-electron ones. The warm-ups start from neutral atoms' density, which in a charged cell draws a harmless warning from VASP's mixer (BRMIX).", "definitions": "A positive shift is to a higher binding energy. It's that between two peaks of one sample, with one Fermi level, in the limit of few defects. A defect that moves the Fermi level also moves all the peaks together, which isn't counted. A charged defect's own potential is counted, with no screening by free carriers or by a nearby defect of the other sign. The initial-state part is from the Kohn–Sham core level in the ground state, and the screening part is the rest, which is negative where the electrons screen the hole better than at the reference. The final state is the one that an SCF with a closed shell reached, and there are no satellites, widths or intensities. Few atoms lie beside a dilute defect, so a shift doesn't show that its peak could be seen. A small v is a vacancy.", "lab_check": "This method missed its lab check, whose mark was a mean miss of 25%. On 36 shifts of a host's atom with one or two known bonds changed, r²SCAN's mean miss was 0.63 eV, or 56% of the measured shifts' mean size (59% in HSE06 and 52% in PBEsol). Of the 34 that were measured at 0.3 eV or more, it gave 33 the right sign and 1 almost no shift, but it gave the smaller shift of Si–H in silicon the wrong sign. All are lines of O, C, Si, Ge or As, so no metal's line was checked, and none was measured at a lone defect in a bulk crystal. They are of the same bond at a surface, at an interface or in a film, where its strain, screening and charge differ. Our shift was too large in 13 of the 14 where our defect was charged (mostly O–H), and too small in 15 of the 22 where it was neutral. On 6 shifts between two forms of a guest, mostly in heavily doped or implanted samples, r²SCAN's mean miss was 2.55 eV (89%), with every sign right. Most of that miss is from two shifts in SiO₂ between forms of opposite charge, which it made about 2.5 times too large.", "known_error": "In our tests in r²SCAN, a cell about twice as large moved 35 shifts at 16 charged defects by a mean 0.02 eV (1.5% of their mean size) and at most 0.08, and 12 shifts at 6 neutral ones by a mean 0.04 eV (6%) and at most 0.15, at a deep defect in silicon. A cutoff of 600 eV with harder PAW files for the light elements moved 20 shifts by a mean 0.01 eV (0.7%). Like atoms' core levels in the perfect cells differ by up to 0.04 eV, and mostly by under 0.01, so a shift of under 0.1 eV means little. Searching 61 defects again, with three times the random moves, found a lower state at 7 of their 183 stable charges (4%).", "notes": ["In our tests on a few gas molecules, this PAW file for Hf, with its frozen core, made Hf 4f shifts from the HfO₂ molecule's line about 0.3 eV (19%) larger than all-electron ΔSCF's in PySCF.", "In our tests on a few gas molecules, the frozen core of this PAW file for Al put two Al 2p shifts a mean 0.15 eV (12%) off all-electron ΔSCF's in PySCF."], "lines": [{"line": "C 1s", "atom": "C1", "which": "the defect's own C", "neighbours_in_r²SCAN": "3 Al at 1.85 to 1.94 Å and 1 Hf at 1.97 Å", "Bader_charge_in_r²SCAN_e": -2.46, "against": "the line of C_Al(+1) in the same crystal", "note": "With the hole in the reference the lowest empty level lies only 0.16 eV in r²SCAN and 0.14 eV in PBEsol above the highest filled one, at this k-point. So some charge may have fallen towards that hole, or another final state may lie close by, and this shift is less sure.", "shift_eV": {"r²SCAN": -13.04, "HSE06": -13.33, "PBEsol": -12.11}, "agreement_between_methods": "The three methods agree on the sign. They span 1.22 eV, or 10% of their mean size.", "parts_in_r²SCAN_eV": {"initial_state": -12.2, "screening": -0.84}, "alignment_and_images_included_in_r²SCAN_eV": -0.55, "reference_sites_in_r²SCAN": [{"neighbours": "3 O at 1.30 Å", "Bader_charge_e": 2.31}]}, {"line": "Hf 4f", "atom": "Hf2", "which": "the defect's own Hf", "neighbours_in_r²SCAN": "1 C at 1.97 Å and 5 O at 1.99 to 2.18 Å", "Bader_charge_in_r²SCAN_e": 2.33, "against": "the line of Hf_Al(+1) in the same crystal", "shift_eV": {"r²SCAN": -2.98, "HSE06": -2.99, "PBEsol": -2.8}, "agreement_between_methods": "The three methods agree on the sign. They span 0.19 eV, or 6% of their mean size.", "parts_in_r²SCAN_eV": {"initial_state": -2.67, "screening": -0.31}, "alignment_and_images_included_in_r²SCAN_eV": -0.68, "reference_sites_in_r²SCAN": [{"neighbours": "6 O at 1.97 to 2.12 Å", "Bader_charge_e": 2.6}]}, {"line": "Al 2p", "atom": "Al3", "which": "the Al whose bonds the defect changes most, or one of several such, which is on or near a site of its own, 1.9 Å from the nearest part of the defect", "neighbours_in_r²SCAN": "1 C at 1.85 Å and 5 O at 1.88 to 2.07 Å", "Bader_charge_in_r²SCAN_e": 2.46, "against": "the line of Al in the perfect crystal", "shift_eV": {"r²SCAN": -1.67, "HSE06": -1.66, "PBEsol": -1.58}, "agreement_between_methods": "The three methods agree on the sign. They span 0.09 eV, or 5% of their mean size.", "parts_in_r²SCAN_eV": {"initial_state": -1.36, "screening": -0.31}, "alignment_and_images_included_in_r²SCAN_eV": -0.25, "reference_sites_in_r²SCAN": [{"neighbours": "6 O at 1.86 to 1.97 Å", "Bader_charge_e": 2.51}]}], "structure_in_r²SCAN": {"shape": "One C lies on a 4-fold site of O, with 3 Al at 1.85 to 1.94 Å and 1 Hf at 1.97 Å. One Hf lies on a 6-fold site of Al, with 1 C at 1.97 Å and 5 O at 1.99 to 2.18 Å. Those two atoms are 1.97 Å apart.", "largest_force_eV_per_Å": 0.02, "triplet_above_the_closed_shell_at_this_structure_and_k_point_eV": 3.61, "nearest_and_most_shifted_atoms": {"columns": "atom, x, y and z (Å from the defect's middle), Bader charge (e), and initial-state shift (eV; Al 2p, C 1s, Hf 4f and O 1s) from its own site in the perfect crystal, or for one of the defect's own atoms from its reference", "rows": ["C1 -0.345 -0.596 0.703 -2.46 -12.20", "Hf2 0.345 0.596 -0.703 +2.33 -2.67", "Al3 -2.043 -0.656 1.447 +2.46 -1.36", "Al4 0.360 -2.119 -0.141 +2.45 -1.28", "Al5 0.283 0.685 2.019 +2.47 -1.13", "O6 1.220 -0.909 -1.677 -1.56 -0.50", "O7 -1.455 0.877 -1.622 -1.58 -0.31", "O8 1.983 0.824 0.655 -1.60 -0.73", "O9 1.390 2.273 -1.574 -1.61 -0.66", "O10 -0.436 2.121 0.647 -1.61 -0.73", "O11 -1.338 0.654 2.887 -1.68 -0.68", "O12 1.332 -0.629 2.852 -1.68 -0.46", "O13 -1.352 -1.960 2.891 -1.68 -0.72", "O14 -1.112 -2.067 -1.613 -1.68 -0.55", "O15 2.077 -2.166 0.615 -1.68 -0.42", "O16 -0.593 -3.482 0.617 -1.68 -0.40"]}, "references": {"C_Al(+1)": "One C lies 0.86 Å from a 6-fold site of Al, with 3 O at 1.30 Å.", "Hf_Al(+1)": "One Hf lies on a 6-fold site of Al, with 6 O at 1.97 to 2.12 Å."}, "primitive_cell_Å": ["-4.7596 0.0000 0.0000", "2.3798 -4.1219 0.0000", "-2.3798 1.3740 4.3321"], "supercell_matrix": [[-2, -3, -1], [0, 2, -1], [3, 0, -1]], "nearest_image_Å": 12.7}, "run_times": ["r²SCAN relaxation in VASP, with core levels and a triplet's single point, 3 runs (190 atoms): 558 to 694 s each on 16 vCPUs (AMD EPYC).", "r²SCAN relaxation of the perfect cell in VASP, with core levels and Bader charges (190 atoms): 284 s on 16 vCPUs (AMD EPYC).", "r²SCAN single point in VASP, and its Bader charges in critic2, 4 runs (190 atoms): 153 to 267 s each on 16 vCPUs (AMD EPYC).", "r²SCAN single points without a core hole and with each, in VASP, from a semilocal warm-up, 5 runs (190 atoms): 305 to 807 s each on 16 vCPUs (AMD EPYC, Intel Xeon).", "HSE06 single point without a core hole, in VASP, from a semilocal warm-up, 4 runs (190 atoms): 979 to 1,500 s each on 16 vCPUs (AMD EPYC, Intel Xeon).", "HSE06 single point with a core hole, in VASP, from a semilocal warm-up, 7 runs (190 atoms): 1,090 to 1,748 s each on 16 vCPUs (AMD EPYC, Intel Xeon).", "PBEsol single points without a core hole and with each, in VASP, from a semilocal warm-up, 5 runs (190 atoms): 150 to 513 s each on 16 vCPUs (AMD EPYC).", "PBEsol single point without a core hole, in VASP, from a semilocal warm-up (190 atoms): 63 s on 16 vCPUs (Intel Xeon)."]}